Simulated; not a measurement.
{"formula": "Ba2Sr(BO3)2", "space_group": "R-3m", "property": "elastic stiffness", "method": {"name": "r²SCAN, from the stresses under strains of about 1% with the atoms relaxed, at 0 K", "program": "dft", "known_error": "In our tests of r²SCAN on semiconductors and insulators without moments, the bulk modulus was typically 6% from the measured one (167 crystals), and the shear modulus 4%, mostly too high (57)."}, "notes": ["The constants are the independent ones, in Voigt's notation, with x along a and y in the plane of a and b.", "The first three moduli are a polycrystal's, as Hill's means of Reuss's and Voigt's bounds, and they give the sound speeds and the Debye temperature. The hydrostatic bulk modulus is a single crystal's, in the limit of zero pressure. The minimum conductivity is Cahill's estimate of what vibrations alone would carry in the same solid fully disordered, at high temperature, and isn't the crystal's.", "An elastically stable crystal can still have unstable vibrations.", "The remaining notes are on the crystal's structure and ground state.", "The gap in r²SCAN is typically 20 to 30% too narrow, by our tests."], "caution": "The crystal's structure or ground state is in some doubt; see the notes after the results.", "structure": {"cell": {"a": 5.517, "c": 18.761}, "sites": [["Ba", "6c", 0, 0, 0.2111], ["Sr", "3a", 0, 0, 0], ["B", "6c", 0, 0, 0.4231], ["O", "18h", 0.1449, 0.8551, 0.5771]], "relaxed_in": "r²SCAN", "starting_structure": "a calculated one from the Open Quantum Materials Database"}, "values": {"bulk_modulus_GPa": 82.2, "shear_modulus_GPa": 31.5, "young_modulus_GPa": 83.9, "poisson_ratio": 0.33, "elastically_stable": true, "elastic_constants_GPa": {"C11": 167, "C12": 88.4, "C13": 52.5, "C33": 84.5, "C44": 24.7, "C14": 1.0}, "density_g_per_cm3": 4.83, "hydrostatic_bulk_modulus_GPa": 75.0, "bulk_modulus_bounds_GPa": [75.0, 89.5], "shear_modulus_bounds_GPa": [30.3, 32.8], "universal_anisotropy_index": 0.62, "bulk_over_shear_modulus": 2.61, "young_moduli_along_x_y_z_GPa": [111, 111, 62.9], "linear_compressibilities_along_x_y_z_per_TPa": [1.99, 1.99, 9.36], "longitudinal_sound_speed_km_per_s": 5.07, "transverse_sound_speed_km_per_s": 2.55, "mean_sound_speed_km_per_s": 2.86, "debye_temperature_K": 346, "minimum_lattice_thermal_conductivity_W_per_m_K": 0.93}, "ground_state": {"method": "r²SCAN", "program": "dft", "energy_above_hull_meV_per_atom": 7, "magnetic_order": "none"}, "notes_on_the_results": {"notes": ["The remaining notes are on the crystal's structure and ground state.", "The crystal lies 7 meV per atom above another structure of this formula, one from OQMD in space group C2/m."]}, "run_times": {"this_property": ["r²SCAN relaxation in a fixed cell for the elastic constants, 4 runs (11 atoms, 128 k-points, 5 steps): 10 to 12 s each on 16 vCPUs (AMD EPYC), summing to 45 s.", "r²SCAN relaxation in a fixed cell for the elastic constants (11 atoms, 128 k-points, 1 step): 13 s on 4 vCPUs (AMD EPYC).", "Together these used 13 vCPU-minutes."]}}